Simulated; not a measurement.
{"conductor": "Ru (hcp)", "boundary": "Σ7 (0001) twist boundary", "disorientation_deg": 21.8, "guest": "C", "series": ["The resistance that guests add to the Σ7 (0001) twist boundary of Ru (hcp)", "The resistance that C adds to conductors' grain boundaries"], "method": "Landauer transmission at zero bias between two semi-infinite perfect crystals, from plane-wave PAW DFT in our DFT code, in r²SCAN, PBEsol and LAK (the meta-GGA of Lebeda, Aschebrock and Kümmel), all on one structure. The junction's potential comes from a slab of 162 atoms, with about 15 Å or more of each crystal, k-points that span 38 Å or more, a Gaussian smearing of 0.1 eV and no search for lower electronic states. Each crystal's potential comes from a bulk run of its own. The plane waves fade out smoothly around 450 eV in r²SCAN, 390 eV in PBEsol and 570 eV in LAK. The conductance per area, G, is averaged over the electrons' energies at 300 K, with the atoms at rest, and is summed over 650 inequivalent k-points in r²SCAN, which the program refined. With G₁ and G₂ the perfect crystals' ballistic conductances, the specific resistance is 1/G − (1/G₁ + 1/G₂)/2, a formula that takes the arriving electrons' directions to be randomised. 1 fΩ m² is 10⁻¹⁵ Ω m². Those sizes and methods are of the cell with 2.26 guests per nm². The clean boundary has the same cutoffs, in its own repeat.", "structure_found_by": "The clean boundary is flat, ordered and at 0 K. 5,149 trials on interatomic potentials, ranked by the learned potential PET-MAD, proposed its forms. r²SCAN relaxed the best in a periodic bicrystal, whose boundaries are about 13 Å apart, and this is the lowest that ended soundly, or the simplest that ties with it. It was then set between two perfect crystals at r²SCAN's lattice, which were held at the offset of that bicrystal's grains, and r²SCAN relaxed the 17 Å between them again, in a slab with about 7 Å or more of each. At 0.75 guests per nm², a learned potential proposed the guest's sites, r²SCAN relaxed 10 of them, and the lowest sound one was taken. Each denser cell starts from that site in a smaller repeat, with no new search, so it needn't be the lowest form at its coverage, and whether it would form wasn't calculated. Every cell was relaxed as a bicrystal with guests at one of its two boundaries, whose grains could part and slide, and then between perfect crystals as the clean one was. The guests are an ordered array, and not a random one. The dilute guest had no moment over 0.1 μB, so no cell has spin.", "tests": "On 15 ordered grain boundaries in 11 conductors, 25 Å of each crystal in the slab changed the resistance by at most 0.5%. Relaxing a region about 10 Å thicker around each of those boundaries changed its resistance by at most 2%. As a second code, SIESTA with TBtrans repeated 200 of our smaller ordered boundaries in PBEsol, on the same structures and by the same formula. Of those, 95 had a guest, and 183 were drawn at random. It gave no result on 2 more. Our DFT code's whole resistance differed from SIESTA's by a median 1.3%, and by at most 20%. In seven null tests, in which the guest was the host's own atom in a shaken supercell, the resistance came within 1.5% of the clean boundary's, and our margin for a real change is twice that. Without the refined run, what the guests add in the main method moved by a median 0.2% of the clean boundary's resistance, and by at most 3%, in 51 cells of 19 cases. A null test at copper's coherent twin was then 3.6% off, so without that run the margin is 7% at a boundary that reflects under a tenth.", "lab_check": "We found no usable measurement of what a known amount of an impurity adds to a boundary's resistance. On elemental metals' clean boundaries this method missed its lab check, as in earlier studies, since real polycrystals resisted up to several times as much.", "the_dilute_site": {"about": "In r²SCAN, PBEsol and RPBE, on r²SCAN's structures, scaled to each method's lattice, at a fixed length and at 0 K. A negative energy favours the boundary over the guest's lowest site in the bulk. In 20 tests, twice the area moved such an energy by about 0.04 eV on average (3 to 6% of the mean size), and by 0.2 eV at most. The lab check above isn't of these energies.", "sort": "an added atom", "distance_from_the_boundary's_plane_A": 0.0, "segregation_energy_eV": {"r²SCAN": -1.36, "PBEsol": -1.35, "RPBE": -1.21}}, "by_coverage": [{"guests_per_nm2": 0.75, "guests'_spacing_along_their_rows_and_between_those_A": [12.4, 10.8], "doubts": ["Some of these results are doubtful; see the notes after them."], "results": {"r²SCAN": {"specific_resistance_fOhm_m2": 0.602, "conductance_per_fOhm_m2": 0.8363, "perfect_crystal's_ballistic_conductance_per_fOhm_m2": 1.69, "percent_of_channels_reflected": 50.4, "percent_that_must_reflect_for_want_of_a_channel_at_the_same_wavevector_of_this_cell": 2.0, "program's_estimate_of_the_k_sum's_error_in_the_conductance_percent": 0.8}, "PBEsol": {"specific_resistance_fOhm_m2": 0.603, "conductance_per_fOhm_m2": 0.8336, "perfect_crystal's_ballistic_conductance_per_fOhm_m2": 1.68, "percent_of_channels_reflected": 50.3, "percent_that_must_reflect_for_want_of_a_channel_at_the_same_wavevector_of_this_cell": 2.0, "program's_estimate_of_the_k_sum's_error_in_the_conductance_percent": 0.8}, "LAK": {"specific_resistance_fOhm_m2": 0.606, "conductance_per_fOhm_m2": 0.8356, "perfect_crystal's_ballistic_conductance_per_fOhm_m2": 1.69, "percent_of_channels_reflected": 50.7, "percent_that_must_reflect_for_want_of_a_channel_at_the_same_wavevector_of_this_cell": 3.0, "program's_estimate_of_the_k_sum's_error_in_the_conductance_percent": 0.7}}, "clean_boundary's_specific_resistance_fOhm_m2": {"r²SCAN": 0.627, "PBEsol": 0.625, "LAK": 0.633}, "added_resistance_fOhm_m2": {"r²SCAN": -0.025, "PBEsol": -0.022, "LAK": -0.027}, "added_as_percent_of_the_clean": {"r²SCAN": -4, "PBEsol": -4, "LAK": -4}, "agreement": "All 3 methods with a value have it lower the resistance, by 4%.", "in_r²SCAN": {"guest's_neighbours_within_1.25_times_its_shortest_bonds_A": {"Ru": [2.04, 2.04, 2.05, 2.05, 2.06, 2.06]}, "widening_over_the_clean_boundary_A": 0.05, "grains'_slide_from_the_start_A": 0.58, "largest_change_in_a_distance_under_3.5_A_from_the_start_A": 0.61, "guest's_Bader_charge_e": -0.87}, "notes_on_the_results": {"doubts": ["From its start at the searched site the grains slid by 0.6 Å, and neighbours' distances changed by up to 0.6 Å. So the boundary has changed its form, and the added resistance includes that.", "In r²SCAN and PBEsol and LAK this cell or the clean one lacks the second, refined self-consistent run, so their difference is less sure."]}}, {"guests_per_nm2": 2.26, "guests'_spacing_along_their_rows_and_between_those_A": [7.2, 6.2], "doubts": ["Some of these results are doubtful; see the notes after them."], "results": {"r²SCAN": {"specific_resistance_fOhm_m2": 0.583, "conductance_per_fOhm_m2": 0.8505, "perfect_crystal's_ballistic_conductance_per_fOhm_m2": 1.69, "percent_of_channels_reflected": 49.6, "percent_that_must_reflect_for_want_of_a_channel_at_the_same_wavevector_of_this_cell": 4.0, "program's_estimate_of_the_k_sum's_error_in_the_conductance_percent": 0.5}, "PBEsol": {"specific_resistance_fOhm_m2": 0.584, "conductance_per_fOhm_m2": 0.8469, "perfect_crystal's_ballistic_conductance_per_fOhm_m2": 1.68, "percent_of_channels_reflected": 49.5, "percent_that_must_reflect_for_want_of_a_channel_at_the_same_wavevector_of_this_cell": 4.0, "program's_estimate_of_the_k_sum's_error_in_the_conductance_percent": 0.6}, "LAK": {"specific_resistance_fOhm_m2": 0.588, "conductance_per_fOhm_m2": 0.849, "perfect_crystal's_ballistic_conductance_per_fOhm_m2": 1.69, "percent_of_channels_reflected": 49.9, "percent_that_must_reflect_for_want_of_a_channel_at_the_same_wavevector_of_this_cell": 4.0, "program's_estimate_of_the_k_sum's_error_in_the_conductance_percent": 0.5}}, "clean_boundary's_specific_resistance_fOhm_m2": {"r²SCAN": 0.627, "PBEsol": 0.625, "LAK": 0.633}, "added_resistance_fOhm_m2": {"r²SCAN": -0.044, "PBEsol": -0.041, "LAK": -0.046}, "added_as_percent_of_the_clean": {"r²SCAN": -7, "PBEsol": -7, "LAK": -7}, "agreement": "All 3 methods with a value have it lower the resistance, by 7%.", "in_r²SCAN": {"guest's_neighbours_within_1.25_times_its_shortest_bonds_A": {"Ru": [2.05, 2.05, 2.05, 2.05, 2.05, 2.06]}, "widening_over_the_clean_boundary_A": 0.11, "grains'_slide_from_the_start_A": 0.61, "largest_change_in_a_distance_under_3.5_A_from_the_start_A": 0.66, "guest's_Bader_charge_e": -0.87}, "notes_on_the_results": {"doubts": ["From its start at the searched site the grains slid by 0.6 Å, and neighbours' distances changed by up to 0.7 Å. So the boundary has changed its form, and the added resistance includes that.", "In r²SCAN and PBEsol and LAK this cell or the clean one lacks the second, refined self-consistent run, so their difference is less sure."]}}], "the_boundary": {"about": "In r²SCAN, for the clean boundary in the periodic bicrystal. A bond joins atoms within 3.24 Å. An atom is disturbed if its neighbours lie, as a root mean square, over a tenth of the shortest bond from their places in either grain.", "lattice_constants_A": [2.704, 2.704, 4.262], "energy_J_m2": 1.159, "excess_volume_A3_per_A2": 0.14, "repeat's_area_A2": 44.3, "the_boundary's_plane_is": "no mirror or glide plane", "disturbed_atoms_per_nm2": 31.6, "net_bonds_missing_per_nm2": 6.8, "shortest_distances_A": {"bicrystal": {"Ru–Ru": 2.48}, "bulk": {"Ru–Ru": 2.64}}}, "structure_at_2.26_guests_per_nm2": {"guest's_place_among_the_atoms_between_counted_from_0": 28, "repeat_in_the_plane_A": [[6.1959, -3.5772, 0.0], [6.1959, 3.5772, 0.0]], "lower_crystal": {"fills_the_heights_below_A": 4.333, "vectors_A": [[2.6554, -0.511, 0.0], [-0.8851, 2.5551, 0.0], [0.0, 0.0, 4.2623]], "atoms_A": [["Ru", -2.548, 1.737, 5.399], ["Ru", -1.368, 0.715, 7.53]]}, "atoms_between_A": [["Ru", 3.649, -1.841, 5.406], ["Ru", 2.766, 0.715, 5.401], ["Ru", 8.075, -0.31, 5.401], ["Ru", 7.19, 2.247, 5.406], ["Ru", 6.305, -2.352, 5.405], ["Ru", 5.42, 0.203, 5.406], ["Ru", 10.728, -0.818, 5.401], ["Ru", 8.371, 1.219, 7.543], ["Ru", 5.712, 1.737, 7.544], ["Ru", 11.029, 0.715, 7.548], ["Ru", 6.597, -0.82, 7.548], ["Ru", 1.295, 0.204, 7.543], ["Ru", 3.947, -0.313, 7.547], ["Ru", 9.256, -1.332, 7.556], ["Ru", 7.192, 2.245, 9.654], ["Ru", 2.792, 0.724, 9.657], ["Ru", 8.075, -0.339, 9.657], ["Ru", 10.709, -0.806, 9.656], ["Ru", 5.416, 0.2, 9.682], ["Ru", 6.31, -2.349, 9.683], ["Ru", 3.656, -1.849, 9.681], ["Ru", 5.65, 1.738, 11.718], ["Ru", 8.402, 1.161, 11.716], ["Ru", 1.329, 0.254, 11.719], ["Ru", 11.03, 0.777, 11.813], ["Ru", 4.004, -0.349, 11.811], ["Ru", 6.541, -0.853, 11.814], ["Ru", 9.257, -1.335, 11.843], ["C", 7.192, 2.238, 12.971], ["Ru", 5.123, -1.343, 14.108], ["Ru", 3.349, 0.767, 14.135], ["Ru", 7.838, -0.864, 14.137], ["Ru", 10.378, -0.358, 14.135], ["Ru", 5.982, 1.151, 14.23], ["Ru", 8.728, 1.728, 14.232], ["Ru", 0.658, 0.242, 14.231], ["Ru", 4.528, 1.717, 16.265], ["Ru", 8.963, 0.187, 16.266], ["Ru", 8.07, -2.362, 16.266], ["Ru", 5.392, -2.864, 16.294], ["Ru", 3.671, -0.819, 16.293], ["Ru", 6.303, -0.351, 16.293], ["Ru", 7.187, 2.232, 16.295], ["Ru", 5.12, -1.345, 18.4], ["Ru", 7.78, -0.833, 18.405], ["Ru", 6.006, 1.204, 18.411], ["Ru", 3.347, 0.702, 18.405], ["Ru", 10.43, -0.327, 18.405], ["Ru", 0.689, 0.19, 18.411], ["Ru", 8.665, 1.725, 18.411], ["Ru", 8.955, 0.187, 20.542], ["Ru", 7.184, 2.232, 20.542], ["Ru", 5.412, -2.877, 20.546], ["Ru", 3.645, -0.834, 20.546], ["Ru", 8.069, -2.366, 20.542], ["Ru", 6.298, -0.325, 20.546], ["Ru", 4.527, 1.721, 20.542]], "upper_crystal": {"fills_the_heights_above_A": 21.61, "vectors_A": [[2.6554, 0.511, 0.0], [-1.7702, 2.0441, 0.0], [0.0, 0.0, 4.2623]], "atoms_A": [["Ru", 2.756, 3.765, 20.544], ["Ru", 4.231, 3.254, 22.675]]}}, "run_times": ["r²SCAN relaxation between two leads, in our DFT code (105 atoms): 12 s on one H200.", "r²SCAN relaxation of a bicrystal and its third vector, in our DFT code, 4 runs (84 to 253 atoms): 40 to 1,292 s each on 32 vCPUs (AMD EPYC 9755, Intel Xeon).", "r²SCAN relaxation between two leads, in our DFT code, 2 runs (106 to 316 atoms): 924 to 1,184 s each on 32 vCPUs (Intel Xeon).", "r²SCAN transmission in our DFT code, 3 runs (161 to 484 atoms): 102 to 1,387 s each on one H100.", "PBEsol transmission in our DFT code, 3 runs (161 to 484 atoms): 93 to 925 s each on one H100.", "LAK transmission in our DFT code, 3 runs (161 to 484 atoms): 118 to 2,964 s each on one H100."]}